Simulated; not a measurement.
{"title": "H₂O₂ breaking the Si–O back bond of (*O)(*Si)(*SiH)SiH, on Si(100)-(2×1), with one H on each dimer atom", "sort": "cleavage of a back bond", "process": "chemical etching, by neutral molecules or atoms in a vacuum, with no ions, light or solvent", "equation": "(*O)(*Si)(*SiH)SiH + H₂O₂(g) → (*Si)(*SiH)SiH(OH) + *OOH", "notation": "A star marks an atom that is bound to the rest of the solid, a dot a dangling bond, and (g) one molecule or atom in the gas.", "surface": "Si(100)-(2×1), with one H on each dimer atom. An O atom was put into one of the reacting atom's bonds to the solid.", "molecules": ["H₂O₂, hydrogen peroxide"], "series": [{"series": "A molecule breaks one of a surface atom's bonds (the proton's relay: none; the surface: Si(100)-(2×1), with one H on each dimer atom; the site: 1; the bond: to *O (a back bond); the atom's end groups: H; the atom's bonds to the solid: 3; the O atoms in its back bonds: 1)", "what_changes": "the etchant", "here": "H₂O₂"}, {"series": "A molecule breaks one of a surface atom's bonds (the etchant: H₂O₂; the proton's relay: none; the surface: Si(100)-(2×1), with one H on each dimer atom; the site: 1; the atom's end groups: H; the atom's bonds to the solid: 3; the O atoms in its back bonds: 1; the kind of bond: one to the solid)", "what_changes": "the bond", "here": "to *O (a back bond)"}, {"series": "A molecule breaks one of a surface atom's bonds (the etchant: H₂O₂; the proton's relay: none; the surface: Si(100)-(2×1), with one H on each dimer atom; the site: 1; the bond: to *O (a back bond); the atom's end groups: H; the atom's bonds to the solid: 3)", "what_changes": "the O atoms in its back bonds", "here": "1"}], "method": {"slab": "The slab was cut from the bulk crystal, with 7 atomic layers and an H-capped back. The lowest 2 layers and their H are held. For this record DFT relaxed all but the 32 held atoms of the slab's 81 (Si₅₆H₂₄O), in a periodic cell of 10.87 by 10.87 Å at 90° (1.18 nm²) that is 25 Å high. The cell's sides and the held atoms' places were set beforehand, with our DFT code, another plane-wave PAW code.", "dft": "Plane-wave PAW DFT in VASP 6.6.1, with a cutoff of 500 eV, a 2×2 mesh of k-points shifted from Γ by 0.5 and 0.5 of a step, Gaussian smearing of 0.01 eV and a dipole correction. Each gas is one molecule in a box, at the same cutoff. The PAW datasets are VASP's H_GW, O_GW_new and Si, whose projectors are applied in real space on slabs. Structures were converged on r²SCAN+rVV10's own forces, to 0.03 eV/Å unless a doubt says otherwise, by our optimiser, in which a learned potential only chooses the next point. Each energy is then a single point from a fresh start, with its total moment held at a whole number. Where a closed shell on a slab had orbitals that polarise easily, or a narrow gap, a start with opposed moments was tried too, and a triplet if that won, if the gap was narrow or, in r²SCAN+rVV10, if one atom had filled and empty levels close together. A molecule with a small gap was tried at other total moments. Other methods began from r²SCAN+rVV10's moments, and on a slab kept an open shell's total. The lowest state is given, and that search can miss a lower one. The values in HSE06-D3(BJ), rev-vdW-DF2 and RPBE are such single points on r²SCAN+rVV10's structures, and not those methods' own minima or saddles. RPBE has no dispersion term, so can put a state that dispersion binds, as it does a large adsorbed molecule, far too high. Short launches in RPBE start each run, seed its spins, and print the charges of r²SCAN+rVV10's orbitals, which they then hold still. Their energies and forces, of which VASP can warn, aren't used. HSE06's exact exchange is on VASP's coarser grid (PRECFOCK = Fast), which by an estimate puts about 1% of such cases off by 0.02 to 0.05 eV, or over 10% of a small value.", "search": "Paths were searched with the potential PET-MAD (PET-MAD-S 1.6, learned from r²SCAN without spin), with D3(BJ) added. From 1 choice of reacting atoms it relaxed 80 poses with the bonds half made, tried to climb from 16 of them to saddles, and drove the bonds from 26 other starts, and found 0 paths. A path, or another reaction altogether, may exist. Beside those counts, a second search from 40 new starts, with another learned potential, offered DFT no further path. Paths that begin after some other reaction were refused. That was so for 1 of the first search's tries, so another reaction may come first. Products with no other broken bond were also sought from every side of the bond. A further try sought open lines along which to lead the etchant to the bond, but none looked promising in PET-MAD, so DFT followed none.", "zero_point_terms": "They are harmonic, from the vibrations of 11 atoms at and around the reacting bonds, with all the others held. DFT's are from central differences of 0.03 Å, which soften the turning of an X–H, so that a free H₂'s or HF's reads up to about 200i cm⁻¹. "}, "known_errors": ["Where 17 saddles from the same search were set against experiments, mostly for small molecules on silicon and metals, r²SCAN+rVV10's energy from the gas was off by 0.38 eV on average (70% of their mean size), and too low in 16. Against seven measured activation energies of eliminations from silanes, halodisilanes and germanes in the gas, r²SCAN+rVV10 with zero-point terms was off by 0.18 eV on average (8%), and missed our mark on the changes between like reactions (0.28 eV off, or about 100% of their mean size). On those molecules ωB97M-V (7%) and CCSD(T) (5%) met our marks. The highest step of one atom's removal didn't predict the measured activation energies of eight whole etches of Si and SiO₂, and missed our mark. Three of those, all by halogens or their atoms, had a stage for which no path to a stable product was found, and the other five were off by 0.8 eV on average (about 80%). These checks, and any counts of repeated searches, are from calculations in our DFT code, another code. The quickest 26 of 28 steps that were searched afresh in both codes had the same sort of outcome, though in one a search found only a part of the path. Their r²SCAN+rVV10 barriers and other energies differed by a mean 0.018 eV (under 2%), and by at most 0.05 eV but for two reaction energies (0.13 and 0.28 eV), whose searches probably found different products. The other 2 weren't compared.", "In a random 44 steps with a whole barrier, a harder search from another seed moved that by a mean 0.04 eV (3%), and lowered no highest saddle by over 0.05 eV, but in two it found only a barrier 0.3 or 0.5 eV (5 or 48%) higher. Of eight with a partial or stray path, it lowered one by 1.05 eV (75% of those barriers' mean). Of 11 with no barrier, it gave a saddle in one. ", "Energies are electronic ones, extrapolated to no smearing, with no zero-point, thermal or entropy terms and no spin–orbit coupling. They hold for this slab and coverage, and the slab's size wasn't varied for this case."], "doubts": ["In this step both of the molecule's halves form new bonds. A step in which one atom is taken and the rest escapes as a radical wasn't searched, and may be easier.", "This is the flat monohydride, whereas a wafer that was last cleaned in HF is rougher and richer in H."], "reacting_bonds": {"mechanism_searched": "The reacting Si atom gains OH, and the O atom from which it parts gains OH.", "where_the_product's_search_began": "directly", "bonds_to_form": ["Si49–O82", "O81–O83"], "bonds_to_break": ["O82–O83", "Si49–O81"]}, "outcome": "No path for this step was found, so the barrier is unknown. The search ended thus: “The search with the potential found no path.” The product is the lowest that a separate search with the potential found, relaxed by DFT.", "values": [{"quantity": "barrier", "definition": "No path was found.", "eV": null}, {"quantity": "reaction energy", "definition": "The energy of the surface after the step less that of the reactants apart. It's negative where the step releases energy.", "eV": {"r²SCAN+rVV10": 0.29, "HSE06-D3(BJ)": 0.44, "rev-vdW-DF2": 0.27, "RPBE": 0.95}, "agreement": "The slab's 3 methods with dispersion agree on the sign, and span 0.17 eV, or 59% of r²SCAN+rVV10's value. RPBE, without dispersion, has the same sign as r²SCAN+rVV10.", "zero_point_term_to_add_eV": {"r²SCAN+rVV10": 0.03}}], "states": {"about": "All of these are r²SCAN+rVV10's, unless a key names another method. An atom's number is its place in the cell, and a bonded neighbour is any atom within about 1.3 times the sum of the covalent radii, which at a saddle can be a mere contact. Energies count from the surface before the step, with any arriving gas far away. Stiff vibrations are the harmonic ones above 1300 cm⁻¹, of the atoms around the reacting bonds alone. A slab's gap and edges are those of the whole thin slab at its k-points, surface states and underside included, so they aren't the material's own. Those points omit Γ, so they can overstate even the slab's gap, and serve only to compare states. Where a molecule has no bound empty level, its LUMO is a state of its box. The dipole is the whole cell's, and is positive where its positive end is on top. Bader's charges are left out where their basins were doubtful, and on a slab with covalent bonds between like atoms, where their signs can mislead. Hirshfeld's are on another scale, and are usually several times smaller. ", "in_order": [{"state": "the surface before the step", "is": "a minimum", "lengths_Å": {"Si49–O81": 1.64}, "stiff_vibrations_per_cm": [2150, 2174], "bonded_neighbours_Å": {"Si49": "H73 1.49, O81 1.64, Si41 2.34, Si52 2.41", "O81": "Si49 1.64, Si48 1.66"}, "hirshfeld_charges_e": {"Si49": 0.24, "O81": -0.3}, "gap_eV": {"r²SCAN+rVV10": 1.86, "HSE06-D3(BJ)": 2.29}, "band_edges_from_the_vacuum_eV": {"r²SCAN+rVV10": {"highest_filled": -5.34, "lowest_empty": -3.49}, "HSE06-D3(BJ)": {"highest_filled": -5.59, "lowest_empty": -3.31}}, "dipole_e_Å": 0.01, "angles_deg": {"Si49–O81–Si48": 131}}, {"state": "the arriving gas", "is": "a molecule of H₂O₂", "lengths_Å": {"O82–O83": 1.45}, "stiff_vibrations_per_cm": [1326, 1430, 3721, 3733], "bonded_neighbours_Å": {"O82": "H84 0.97, O83 1.45", "O83": "H85 0.97, O82 1.45"}, "hirshfeld_charges_e": {"O82": -0.16, "O83": -0.16}, "homo_lumo_gap_eV": {"r²SCAN+rVV10": 5.91, "HSE06-D3(BJ)": 7.35}}, {"state": "the surface after the step", "is": "a minimum", "energy_eV": 0.29, "lengths_Å": {"Si49–O82": 1.69, "O81–O83": 1.48, "O82–O83": 2.54, "Si49–O81": 2.21}, "stiff_vibrations_per_cm": [1447, 1983, 2138, 3356, 3836], "bonded_neighbours_Å": {"Si49": "H73 1.52, O82 1.69, O81 2.21, Si52 2.37, Si41 2.39", "O81": "O83 1.48, Si48 1.71, Si49 2.21", "O82": "H84 0.96, Si49 1.69", "O83": "H85 0.99, O81 1.48"}, "hirshfeld_charges_e": {"Si49": 0.21, "O81": -0.12, "O82": -0.27, "O83": -0.11}, "gap_eV": {"r²SCAN+rVV10": 1.86, "HSE06-D3(BJ)": 2.3}, "band_edges_from_the_vacuum_eV": {"r²SCAN+rVV10": {"highest_filled": -4.96, "lowest_empty": -3.1}, "HSE06-D3(BJ)": {"highest_filled": -5.22, "lowest_empty": -2.92}}, "dipole_e_Å": 0.24}]}, "structures": {"about": "Positions in Å of the reacting groups and the atoms that hold them, with the vacuum along +z. The minima and saddles are r²SCAN+rVV10's. The slab is periodic in its plane, so two bonded atoms may be printed a cell apart.", "the surface before the step": "Si41 4.23 6.74 13.71; Si48 1.25 3.93 13.75; Si49 3.58 5.10 15.25; Si52 5.04 3.20 14.99; H73 3.69 5.60 16.65; O81 2.00 4.74 14.99", "the surface after the step": "Si41 4.26 6.74 13.85; Si48 1.22 3.91 13.62; Si49 4.07 5.15 15.63; Si52 5.08 3.10 15.02; H73 5.32 5.55 16.40; O81 2.07 4.93 14.71; O82 3.01 5.24 16.95; O83 1.03 5.69 15.43; H84 3.46 5.53 17.75; H85 1.46 5.64 16.32"}, "run_times": ["relaxations with the learned potential PET-MAD and D3(BJ) (81 atoms): 64 s on 8 vCPUs (AMD EPYC).", "search for the lowest product with the learned potential PET-MAD and D3(BJ), 2 runs (85 atoms): 346 to 463 s each on 16 vCPUs (AMD EPYC).", "search for the step's paths with the learned potential PET-MAD and D3(BJ), 2 runs (85 atoms): 1,363 to 4,561 s each on 16 vCPUs (AMD EPYC).", "starts for a second search with the learned potential PET-MAD and D3(BJ), 2 runs (85 atoms): 232 to 318 s each on 8 vCPUs (AMD EPYC).", "searches for saddles and their ends with a learned potential, and not DFT, 2 runs (85 atoms): 39 to 234 s each on one shared H100.", "single points of a molecule or a capped cluster in HSE06-D3(BJ), ωB97M-V, r²SCAN+rVV10, in a triple-zeta basis, in PySCF, 4 runs (24 to 28 atoms): 205 to 306 s each on 16 vCPUs (AMD EPYC, Intel Xeon).", "single points of a molecule or a capped cluster in HSE06-D3(BJ), ωB97M-V, r²SCAN+rVV10, in a triple-zeta basis, in PySCF (4 atoms): 19 s on 8 vCPUs (Intel Xeon).", "search for open lines to the bond with the learned potential PET-MAD and D3(BJ) (85 atoms): 735 s on 16 vCPUs (AMD EPYC).", "search for an intact product with the learned potential PET-MAD and D3(BJ) (85 atoms): 648 s on 16 vCPUs (AMD EPYC)."]}